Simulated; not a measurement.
{"formula": "Zr2NiRuBi2", "space_group": "I-42d", "property": "Seebeck coefficient against doping and temperature", "of": {"carriers": "holes"}, "method": {"name": "Boltzmann equation at a constant relaxation time, on HSE06's bands with spin–orbit coupling, as our own script fitted them to its levels and r²SCAN's", "program": "The DFT code and BoltzTraP2 26.3.1", "known_error": "In our tests on 16 doped crystals with gaps under 1 eV in r²SCAN, it missed 66 measured coefficients by 20 μV/K in the median, and nine in ten by under 70."}, "notes": ["BoltzTraP2 interpolated the bands from 154 k-points that symmetry leaves distinct, and misses further points near the edges by about 2 meV.", "In an intermetallic compound of a transition metal, HSE06 can make the gap far too wide.", "Each mass is that of one parabolic band with as many holes and the same conductivity or Seebeck coefficient. Those are of the holes alone, and count the undoped crystal's own among them.", "The values without an axis are for grains of all orientations side by side.", "While one sign of carrier conducts, the coefficient depends on how the relaxation time changes with energy, and not on its length. The second set of values has scattering in proportion to the density of states, which in doped crystals missed measurements by more, nearly always falling short, and sometimes had the wrong sign.", "Doping only moves the Fermi level in the static crystal's bands, which is crude at 10²¹ per cm³. Phonon drag and polarons are left out, and whether the crystal can be so doped or so heated isn't calculated.", "The remaining notes are on the crystal's structure and ground state.", "Without spin–orbit coupling, the gap in r²SCAN of a compound of Pb, Bi or Po can be far wider than the real one, as it is in PbTe and Bi₂Te₃."], "caution": "Some of these results are doubtful; see the notes after them.", "structure": {"cell": {"a": 6.333, "c": 12.638}, "sites": [["Zr", "8d", 0.2538, 0.25, 0.125], ["Ni", "4a", 0, 0, 0], ["Ru", "4b", 0, 0, 0.5], ["Bi", "8d", 0.7592, 0.25, 0.125]], "relaxed_in": "r²SCAN", "starting_structure": "a calculated one from the Open Quantum Materials Database"}, "values": {"net_doping_per_cm3": [1e+18, 1e+19, 1e+20, 1e+21], "seebeck_coefficient_microvolt_per_K": {"300 K": [460, 274, 130, 65], "600 K": [585, 408, 230, 118], "900 K": [92, 440, 308, 158]}, "seebeck_coefficient_with_scattering_by_density_of_states_microvolt_per_K": {"300 K": [364, 178, 66, -22], "600 K": [474, 294, 125, 6], "900 K": [12, 315, 184, 41]}, "seebeck_coefficient_by_axis_microvolt_per_K": {"a": {"300 K": [472, 283, 131, 69], "600 K": [586, 412, 232, 122], "900 K": [36, 434, 313, 163]}, "c": {"300 K": [442, 257, 128, 58], "600 K": [583, 399, 224, 108], "900 K": [254, 454, 299, 147]}}, "conductivity_over_relaxation_time_1e18_per_ohm_m_s": {"300 K": [0.043, 0.42, 4.0, 30], "600 K": [0.038, 0.37, 3.6, 27], "900 K": [0.14, 0.33, 2.9, 24]}, "conductivity_over_relaxation_time_by_axis_1e18_per_ohm_m_s": {"a": {"300 K": [0.041, 0.4, 4.0, 30], "600 K": [0.038, 0.37, 3.6, 28], "900 K": [0.16, 0.34, 3.0, 25]}, "c": {"300 K": [0.049, 0.46, 3.9, 29], "600 K": [0.038, 0.37, 3.5, 26], "900 K": [0.11, 0.31, 2.8, 22]}}, "undoped_seebeck_coefficient_microvolt_per_K": {"600 K": -20, "900 K": -31}, "undoped_seebeck_coefficient_with_scattering_by_density_of_states_microvolt_per_K": {"600 K": 13, "900 K": -89}, "undoped_seebeck_coefficient_by_axis_microvolt_per_K": {"a": {"600 K": -99, "900 K": -88}, "c": {"600 K": 204, "900 K": 146}}, "undoped_conductivity_over_relaxation_time_1e18_per_ohm_m_s": {"600 K": 0.0081, "900 K": 0.14}, "undoped_conductivity_over_relaxation_time_by_axis_1e18_per_ohm_m_s": {"a": {"600 K": 0.009, "900 K": 0.16}, "c": {"600 K": 0.0063, "900 K": 0.1}}, "undoped_carriers_of_each_sign_per_cm3": {"600 K": 1e+17, "900 K": 2.1e+18}, "fermi_level_below_the_valence_band_top_eV": {"300 K": [-0.07, 0.0, 0.09, 0.27], "600 K": [-0.21, -0.09, 0.05, 0.24], "900 K": [-0.32, -0.21, -0.03, 0.2]}, "conductivity_mass_in_electron_masses": {"300 K": [0.65, 0.67, 0.71, 0.95], "600 K": [0.75, 0.76, 0.79, 1.0], "900 K": [0.92, 0.93, 0.96, 1.2]}, "seebeck_mass_in_electron_masses": {"300 K": [0.77, 0.82, 1.1, 2.2], "600 K": [1.2, 1.2, 1.3, 2.2], "900 K": [1.6, 1.6, 1.7, 2.2]}, "highest_power_factor_over_relaxation_time_1e10_W_per_m_K2_s": {"300 K": 13, "600 K": 38, "900 K": 60}, "doping_at_that_power_factor_per_cm3": {"300 K": 1e+21, "600 K": 1e+21, "900 K": 1e+21}, "seebeck_coefficient_at_that_power_factor_microvolt_per_K": {"300 K": 65, "600 K": 118, "900 K": 158}, "with_a_coefficient_of_at_least_100_microvolt_per_K": {"highest_power_factor_over_relaxation_time_1e10_W_per_m_K2_s": {"300 K": 6.9}, "doping_at_that_power_factor_per_cm3": {"300 K": 2e+20}, "seebeck_coefficient_at_that_power_factor_microvolt_per_K": {"300 K": 105}}, "gap_of_these_bands_eV": 0.67}, "ground_state": {"method": "r²SCAN", "program": "dft", "energy_above_hull_meV_per_atom": 0, "magnetic_order": "none"}, "notes_on_the_results": {"notes": ["The bands are r²SCAN's, corrected by a fit to HSE06's own levels at 35 k-points. Near the edges the fit misses a point that is left out of it by about 6 meV, on average.", "The bands have a gap of 0.67 eV, against a gap of 0.53 eV in r²SCAN with spin–orbit coupling. HSE06 was made self-consistent on a thin k-mesh, which can widen a narrow gap by about 0.05 eV.", "Within 0.3 eV of their top, the valence bands have maxima at Γ (one valley), at Γ (one valley, 0.07 eV lower), at a point near k = (0.5, 0.4, 0.49) (2 valleys, in one spin–orbit branch, 0.27 eV lower), at a point near k = (0.42, 0.42, 0.67) (4 valleys, in one spin–orbit branch, 0.29 eV lower) and further off at other points. Here k is in the reciprocal axes of the conventional cell. Valleys with a barrier of under 15 meV between them count as one. Where the coupling parts the spins, a valley that is named for a point may lie beside it.", "The undoped crystal's own electrons and holes change the coefficient by 10 μV/K or more up to 10¹⁸ per cm³ at 600 K and up to 10¹⁹ at 900 K, and the second set's often at heavier doping and lower temperature too. Those values hang on the gap, and on giving electrons and holes the same relaxation time.", "The undoped values hang on the gap, and the coefficient above all on the assumption that electrons and holes have the same relaxation time. At 600 K the two sets disagree even in its sign, so the bands alone don't settle it. At 300 K the gap is too wide for the sums to give them.", "The highest power factor is sought among the dopings of 10¹⁷ to 10²¹ per cm³ that give the coefficient the carriers' own sign, and leave the Fermi level within 0.5 eV of the gap. At 300, 600 and 900 K it is still rising at one of those limits. At 300 K its coefficient is under 100 μV/K in size, so the carriers' own conduction of heat would leave a poor thermoelectric."]}, "run_times": {"this_property": ["r²SCAN+SOC single point with band energies, 5 runs (12 atoms, 75 k-points): from 26 s (bands at 5 k-points) to 91 s (bands at 84 k-points) on 16 vCPUs (Intel Xeon), summing to 4.3 min.", "Gaussian-process model of a hybrid's correction to the bands, 3 runs: 1 to 2 s each on 4 vCPUs (AMD EPYC), summing to 5 s.", "HSE06+SOC single point with band energies, 3 runs (12 atoms, 16 k-points, light settings): from 3.9 min to 7.9 min (both of those: bands at 9 k-points) on 16 vCPUs (Intel Xeon), summing to 17 min.", "BoltzTraP2, band interpolation and Boltzmann transport (12 atoms, 22 bands, 154 irreducible k-points): 7 s on 4 vCPUs (AMD EPYC).", "BoltzTraP2, band interpolation and search for valleys (12 atoms, 22 bands, 154 irreducible k-points): 3 s on 4 vCPUs (AMD EPYC).", "Together these used 5.7 vCPU-hours."]}}